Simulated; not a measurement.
{"formula": "Ni2MnAl", "space_group": "Fm-3m", "property": "magnetic moments under pressure", "method": {"name": "r²SCAN, from cells of slightly less and more volume with the shape and atoms relaxed, at 0 K", "program": "dft", "known_error": "In our tests of r²SCAN on three strongly magnetic metals, the net moment's fall with pressure was within 12% of the measured one in two of them, but three times too small in YFe₂, and in 29 crystals whose d ln m/d ln V was 1 or more, another meta-GGA found no magnetic order in half, and typically differed by a factor of two in the rest."}, "notes": ["The remaining notes are on the crystal's structure and ground state.", "r²SCAN can give a metal moments that are too large, or that the real one lacks, and can choose the wrong order."], "caution": "Some of these results are doubtful; see the notes after them.", "values": {"log_moment_slope_with_log_volume": 0.56, "hydrostatic_bulk_modulus_GPa": 165}, "structure": {"cell": {"a": 5.766}, "sites": [["Ni", "8c", 0.25, 0.25, 0.25], ["Mn", "4a", 0, 0, 0], ["Al", "4b", 0.5, 0.5, 0.5]], "relaxed_in": "r²SCAN", "starting_structure": "a calculated one from the Materials Project"}, "ground_state": {"method": "r²SCAN", "program": "dft", "energy_above_hull_meV_per_atom": 0, "magnetic_order": "ferromagnetic"}, "notes_on_the_results": {"notes": ["With 2% less and more volume (steps of 0.02 in ln V), and the shape and atoms relaxed, in the same magnetic order, the pressure changes by +3.46 and −3.14 GPa, which is a bulk modulus of 165 GPa.", "The integral of the spin density's size, which is 1.33 μB per atom, changes by −1.10% when squeezed and by +1.16% when stretched, so d ln m/d ln V is 0.56. The net moment changes by −0.047 and +0.053 μB per formula unit.", "Its elastic constants didn't settle whether the structure is mechanically stable, and these results are for it with its symmetry kept."]}, "run_times": {"this_property": ["r²SCAN relaxation in a fixed cell, 3 runs (4 atoms, 16×16×16 k-mesh, spin-polarised, 1 step): 8 to 17 s each on 16 vCPUs, summing to 39 s."]}}